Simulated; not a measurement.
{"formula": "KOs2O6", "space_group": "P-1", "property": "plasma frequency and Fermi velocity", "method": {"name": "r²SCAN", "program": "The DFT code and BoltzTraP2 26.3.1", "known_error": "In our tests on 28 metals, its plasma frequencies missed the measured ones by 13% in the median and were mostly too high, most of all in the magnets Fe and FeSn, at 1.7 and 2.6 times the measured."}, "notes": ["BoltzTraP2 interpolated the bands from 716 irreducible k-points. The sums over the Fermi surface are at 300 K, without spin–orbit coupling. The plasma frequency is Drude's, unscreened. All electrons are taken to have one mean free path λ, which isn't calculated. Correlations that make electrons heavier are left out.", "These are the figures of the magnetic order that is given, and can change much with that order.", "The remaining notes are on the crystal's structure and ground state.", "Without a U, r²SCAN can turn an insulating oxide or halide with moments into a metal.", "The magnetic orders were compared without spin–orbit coupling, which is strong on Os, and can change which is lowest.", "r²SCAN can give a metal moments that are too large, or that the real one lacks, and can choose the wrong order."], "caution": "Some of these results are doubtful; see the notes after them.", "structure": {"cell": {"a": 5.605, "b": 6.441, "c": 7.255, "alpha": 65.43, "beta": 70.27, "gamma": 75.56}, "sites": [["K", "2i", 0.1908, 0.2013, 0.3905], ["Os", "2i", 0.1846, 0.8586, 0.952], ["Os", "2i", 0.3669, 0.4127, 0.7368], ["O", "2i", 0.0141, 0.3898, 0.8741], ["O", "2i", 0.0996, 0.9796, 0.1749], ["O", "2i", 0.3034, 0.7181, 0.7377], ["O", "2i", 0.3006, 0.5424, 0.4629], ["O", "2i", 0.379, 0.1087, 0.7582], ["O", "2i", 0.4865, 0.6885, 0.0398]], "relaxed_in": "r²SCAN", "starting_structure": "a calculated one from the Materials Project"}, "values": {"plasma_frequency_eV": 1.43, "rms_fermi_velocity_1e5_m_per_s": 1.92, "resistivity_times_mean_free_path_1e-16_ohm_m2": 50.1, "lowest_plasma_frequency_eV": 1.13, "highest_plasma_frequency_eV": 1.82, "resistivity_times_mean_free_path_along_best_axis_1e-16_ohm_m2": 32.7, "resistivity_times_mean_free_path_along_worst_axis_1e-16_ohm_m2": 72.1}, "ground_state": {"method": "r²SCAN", "program": "dft", "energy_above_hull_meV_per_atom": 0, "magnetic_order": "antiferromagnetic"}, "notes_on_the_results": {"notes": ["The plasma frequency is 1.82 eV at 7° from [11−1], 1.24 at 11° from [011] and 1.13 at 28° from [1−11], with a root mean square of 1.43. On their own k-mesh, these sums have 0.26 states per eV and atom at the Fermi level.", "The resistivity times λ is 32.7 × 10⁻¹⁶ Ω m² at 8° from [11−1], 65.1 at 13° from [011] and 72.1 at 27° from [1−11], with a harmonic mean of 50.1.", "In this method it has few carriers, whose number rests on a slight overlap of the bands, so these figures are only rough.", "The remaining notes are on the crystal's structure and ground state.", "Spin–orbit coupling takes the ground state's largest spin moment from 0.39 to 0.19 μB."]}, "run_times": {"this_property": ["r²SCAN single point with band energies, 6 runs (36 atoms, 240 k-points, spin-polarised): from 1.7 min (bands at 95 k-points) to 3.0 min (bands at 320 k-points) on 16 vCPUs (AMD EPYC), summing to 16 min.", "BoltzTraP2, band interpolation and Boltzmann transport, 3 runs (36 atoms, 16 bands): from 3 s (95 irreducible k-points) to 4 s (716 irreducible k-points) on 4 vCPUs (Intel Xeon), summing to 10 s.", "Together these used 4.2 vCPU-hours."]}}